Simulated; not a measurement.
{"formula": "Ba2SiO4", "space_group": "Pnma", "property": "point defect", "of": {"defect": "Cl on O's site", "site": ["O", "4c", 0.1941, 0.25, 0.4291]}, "method": {"name": "DD-RSH-CAM supercell at one k-point, with the atoms relaxed from where r²SCAN left them after a search in PBEsol, and corrected for its size, with r²SCAN's changes of energy in a larger supercell of 112 atoms", "program": "VASP 6.6.1, with our DFT code for the band gap and the permittivities, and pydefect 0.10.1 for the correction", "known_error": "Seventeen donors' levels were 0.19 eV from measured ones on average, but the six deeper than 0.1 eV were 0.4 off and the worst 1.7; those tests had no larger supercell and no relaxation in the hybrid."}, "notes": ["Only the nearest neighbours are listed, so longer bonds may be left out. An element's sites are numbered in the order in which the structure lists them.", "In our tests on nine oxides of Zn, Cd or main-group metals, DD-RSH-CAM's gap was always wider than the measured one, by 0.7 eV on average. So this gap may be too wide, and levels may lie nearer one edge or both than is given.", "The remaining notes are on the crystal's structure and ground state.", "The gap in r²SCAN is typically 20 to 30% too narrow, by our tests."], "structure": {"cell": {"a": 7.521, "b": 5.802, "c": 10.257}, "sites": [["Ba", "4c", 0.0086, 0.25, 0.1943], ["Ba", "4c", 0.3389, 0.25, 0.9155], ["Si", "4c", 0.272, 0.25, 0.5794], ["O", "4c", 0.1941, 0.25, 0.4291], ["O", "4c", 0.4885, 0.25, 0.584], ["O", "8d", 0.1929, 0.0189, 0.6498]], "relaxed_in": "r²SCAN", "starting_structure": "a calculated one from the Materials Project"}, "values": {"host_band_gap_eV": 8.21, "stable_charges": [1, -1], "further_charges_may_be_stable": true, "transition_levels": [{"charges": "+1/-1", "above_valence_band_eV": 6.22, "below_conduction_band_eV": 1.99}]}, "ground_state": {"method": "r²SCAN", "program": "our DFT code", "energy_above_hull_meV_per_atom": 0, "magnetic_order": "none"}, "notes_on_the_results": {"notes": ["Charges from +1 to −1 were calculated, in a supercell of 56 atoms whose images lie 9.5 Å apart. There, at one mean-value k-point, away from Γ, VASP relaxed 39 defect structures with PBEsol, and then, with r²SCAN, the best at each charge that the defect held. A relaxation stops, often at its first step in the second functional, once it is predicted to gain under 4 meV more in the first or 8 meV in the second, and that gain is counted. One that runs out of steps may have up to 50 meV left. The size correction (after Kumagai and Oba) uses a static permittivity of 12.5 to 18.2 by axis. Each of three sites of O had its own search through the charges. The numbers here are for the site O1, on which the defect costs least in r²SCAN, to within 0.05 eV, at a charge of −1.", "VASP then relaxed the perfect cell and three of the defect's structures in DD-RSH-CAM, on the same lattice. The perfect cell's atoms moved by up to 0.06 Å, which gained 0.24 eV, and the defect's structures were given the same moves beforehand. The valence-band top is the perfect cell's highest level, moved by r²SCAN's step from its k-point to the true top. The gap of 8.21 eV is DD-RSH-CAM's by our DFT code on r²SCAN's structure, plus the 0.03 eV by which relaxing widened it at the cell's k-point. DD-RSH-CAM's share of exact exchange falls from 100% at short range to 30% at long range, which is the inverse of the crystal's electronic permittivity, and is half way between at 0.3 Å.", "With r²SCAN, VASP also relaxed the states that are stable or nearly so in a larger supercell, of 112 atoms whose images lie 12.7 Å apart, and corrected them likewise. That changed their energies by −0.07 eV at +1, −0.07 eV at 0 and −0.06 eV at −1. DD-RSH-CAM wasn't run in that cell, and its energies at those charges are given the same changes.", "As the Fermi level rises through the gap, the defect's charge goes from +1 to −1. (+1/−1) lies 6.22 eV above the valence-band top and 1.99 eV below the conduction-band bottom. It takes more than one electron at once, but there the charge 0 lies 0.07 eV higher, so near that a negative U isn't shown.", "Counting from the valence-band top, the study from r²SCAN's energies, in HSE06's gap of 6.4 eV, has (+1/−1) at 4.95 eV. That puts (+1/−1) 1.47 eV below HSE06's conduction-band bottom.", "At a charge of +1, it has 1 Si at 2.16 Å and 5 Ba at 2.91 to 3.12 Å, where O had 1 Si at 1.63 Å and 5 Ba at 2.66 to 3.17 Å, and lies 0.3 Å off the site. At a charge of −1, it has 5 Ba at 2.75 to 2.97 Å, 7 O at 2.75 to 3.22 Å and 1 Si at 2.93 Å, where O had 1 Si at 1.63 Å, 7 O at 2.60 to 3.41 Å and 5 Ba at 2.66 to 3.17 Å, and lies 0.4 Å off the site, and one Si atom has moved 0.9 Å away from the defect's site.", "The defect's own relaxation in DD-RSH-CAM gained 0.09 eV at +1, 0.09 eV at 0 and 0.13 eV at −1.", "The following capture's numbers are only for information, and aren't settled, since one of its two states isn't counted as stable. At a charge of −1 the defect can capture a hole from the valence-band top, which frees 6.15 eV. The atoms then move, by 3.7 amu^½ Å in mass-weighted distance, and give 1.39 eV to phonons, so the emission peaks at 4.76 eV. Of that relaxation, 0.41 eV is the correction for the cell's size, mostly for the ions' polarisation beyond it. The motion and its forces are only those within the cell. By the forces that set off that motion, the phonons' mean energy is 73 meV, and so the Huang–Rhys factor is 19. That makes the band 0.75 eV wide at half its height in the cold, and 0.80 eV at 300 K. The two states' parabolas cross 4.1 eV up, which is the classical barrier to capture without light. Any error in DD-RSH-CAM's gap passes into these energies. This capture is at the level (0/−1), 6.15 eV above the valence-band top and 2.06 eV below the conduction-band bottom. That isn't among the levels above, since the state at a charge of 0 misses being stable by 0.07 eV where it comes nearest. In that state, with one unpaired electron and 94% of the atoms' spin on one Si, one Ba and three O, it has 1 Si at 2.66 Å, 3 O at 2.77 to 3.06 Å and 5 Ba at 2.79 to 3.02 Å, where O had 1 Si at 1.63 Å, 3 O at 2.60 to 2.69 Å and 5 Ba at 2.66 to 3.17 Å, and lies 0.4 Å off the site, and one Si atom has moved 0.8 Å away from the defect's site.", "The levels on the other sites are only for information, and are from r²SCAN's energies in the first supercell, counted from HSE06's valence-band top. On O2 it costs 0.47 eV less in mid-gap, and has (+1/−1) at 5.30 eV. On O3 it costs 0.17 eV less in mid-gap, and has (+1/0) at 5.07 eV; (0/−1) at 5.07 eV."]}, "run_times": {"this_property": ["Our DFT code, r²SCAN DFPT permittivity and Born charges with their ground state (28 atoms, 24 k-points, further k-points of its own for the field's response): 16 s on 16 vCPUs (AMD EPYC).", "Our DFT code, RPA@r²SCAN dielectric matrix at one q-point with its ground state (28 atoms, 2 k-points, 1,867 empty bands, 150 eV screening cutoff): 66 s on 16 vCPUs (AMD EPYC).", "Our DFT code, DD-RSH-CAM single point (28 atoms, 18 k-points): 56 s on 16 vCPUs (AMD EPYC 9R45).", "Our DFT code, DD-RSH-CAM's screened stand-in single point with band energies (28 atoms, 18 k-points, bands at 7 k-points): 2.6 min on 16 vCPUs (AMD EPYC).", "Our DFT code, r²SCAN single point (28 atoms, 24 k-points): 45 s on 4 vCPUs (AMD EPYC 7571).", "Our DFT code, HSE06 single point with band energies (28 atoms, 18 k-points, bands at 7 k-points): 2.0 min on 16 vCPUs (AMD EPYC 9R45).", "Our DFT code, r²SCAN single point with band energies (28 atoms, 54 k-points, bands at 4 k-points): 20 s on 4 vCPUs (Intel Xeon 6975P-C).", "Our DFT code, r²SCAN DFPT Γ-point phonons, permittivity and Born charges with their ground state (28 atoms, 24 k-points, further k-points of its own for the field's response): 4.1 min on 4 vCPUs (Intel Xeon 6975P-C).", "pydefect, finite-size charge corrections, 49 runs: 2 to 4 s each on 4 vCPUs, summing to 2.2 min.", "Its runs, timed or not, include those on the perfect crystal, and the semilocal search for the defect's structures."]}}